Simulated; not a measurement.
{"formula": "Rb2HgFeBr6", "space_group": "C2/m", "property": "refractive index and optical absorption", "method": {"name": "r²SCAN+U+rVV10 by independent particles, moved to HSE06's gap, without excitons, local fields, phonons or spin–orbit coupling", "program": "dft", "known_error": "We have no test on magnets, and in our tests on 54 other crystals with direct gaps over 1.2 eV, it missed the refractive index measured below the gap by 3% on average."}, "notes": ["In a magnet one shift for all transitions is crude, and those within an ion's own shell, which colour many such crystals, are missing. If p, d or f levels of Hg form a band edge, spin–orbit coupling mixes them, which can brighten a weak or forbidden transition, though not one that parity forbids, and can shrink the spread between polarisations.", "The onsets share the error of HSE06's gap. In our tests on 44 magnetic insulators of 3d metals, HSE06 missed the measured gap, mostly an edge of absorption, by 0.7 eV on average, and was usually too wide.", "The remaining notes are on the crystal's structure and ground state.", "In our tests on five chlorides and bromides, the gap in r²SCAN with a U was up to 1.5 eV too narrow.", "r²SCAN+U+rVV10 can choose the wrong magnetic order, or give one to a crystal that really has none.", "With a U, an order of the d orbitals can distort a crystal far more than it really does."], "caution": "Some of these results are doubtful; see the notes after them.", "values": {"refractive_index_at_long_wavelengths": 2.03, "electronic_permittivity": 4.13, "refractive_index_at_589_nm": 2.19, "refractive_index_at_589_nm_by_polarisation": {"along b": 2.09, "at 61° from c": 2.19, "at 17° from a": 2.28}, "birefringence_at_long_wavelengths": 0.117, "birefringence_at_589_nm": 0.187, "abbe_number": null, "onset_of_direct_absorption_at_1_per_μm_eV": 2.56, "onset_above_band_gap_eV": 0.79, "onset_of_direct_absorption_at_10_per_μm_eV": 2.95, "direct_absorption_at_589_nm_per_μm": 0.18, "efficiency_of_an_ideal_solar_cell_0.5_μm_thick_by_direct_absorption_percent": 10.6}, "structure": {"cell": {"a": 10.353, "b": 11.232, "c": 7.351, "beta": 133.66}, "sites": [["Rb", "4g", 0, 0.2509, 0], ["Hg", "2c", 0, 0, 0.5], ["Fe", "2d", 0, 0.5, 0.5], ["Br", "4h", 0, 0.2699, 0.5], ["Br", "4i", 0.1876, 0, 0.3791], ["Br", "4i", 0.3146, 0, 0.017]], "relaxed_in": "r²SCAN+U+rVV10 (U = 2.5 eV on Fe)", "starting_structure": "a calculated one from the Alexandria database"}, "ground_state": {"method": "r²SCAN+U+rVV10", "program": "dft", "energy_above_hull_meV_per_atom": 35, "magnetic_order": "antiferromagnetic"}, "notes_on_the_results": {"notes": ["Every transition is moved up by 0.49 eV, which makes the least direct gap 1.77 eV, as in HSE06. That is also its band gap.", "The transition across r²SCAN+U+rVV10's least direct gap is forbidden or nearly so: its Kane energy 2|p|²/m is under 0.01 eV. The first transition at that point whose mean Kane energy is 1 eV or more lies 0.85 eV higher.", "Direct absorption that is under 1 per μm, but can still matter in a thick piece, begins at the least direct gap of 1.77 eV.", "Some polarisation reaches 1 per μm at 2.51 eV, and at 2.69 eV all of them do, a spread of 0.18 eV. The first polarisation lies at 14° from a and the last along b, 90° apart.", "Up to 9 eV, the mean ε₂, smoothed by 0.1 eV, has peaks of 3.2 at 3.5 eV and 2.1 at 4.4 eV.", "Light of 589 nm lies above the direct gap, so the index there is the real part of a complex one, which we haven't tested and which can change fast with the wavelength. The mean index rises by 0.2064 from 656 to 486 nm, for an Abbe number of 5.8, which doesn't count, since the crystal absorbs at or near those wavelengths.", "Sunlight (AM1.5G) offers 20.3 mA/cm² above the band gap of 1.77 eV, of which a film 500 nm thick on a mirror, with no reflection at its front, absorbs 8.0. With only the radiative loss of a perfect absorber with that gap, a film's efficiency would be 10.6%.", "The remaining notes are on the crystal's structure and ground state.", "The crystal's relaxation began in space group R-3 with 10 atoms in the primitive cell, and didn't keep that symmetry."]}, "run_times": {"this_property": ["HSE06 single point with band energies, 2 runs (20 atoms, 12 k-points, bands at 6 k-points, spin-polarised): 87 s to 1.7 min each on 32 vCPUs (Intel Xeon).", "PBEsol+U single point, 2 runs (20 atoms, 4 k-points, spin-polarised): 14 to 33 s each on 4 vCPUs (Intel Xeon).", "PBEsol+U search for the lowest filling of the orbitals (20 atoms, 4 k-points, spin-polarised, light settings): 19 s on 4 vCPUs (Intel Xeon).", "r²SCAN+U+rVV10 single point with independent-particle optics (20 atoms, 90 k-points, 214 bands, k·p interpolation between the k-points, spin-polarised): 7.2 min on 16 vCPUs (Intel Xeon).", "r²SCAN+U+rVV10 single point with independent-particle optics (20 atoms, 90 k-points, 1 k-point for the optics, 42 empty bands, spin-polarised): 3.0 min on 16 vCPUs (Intel Xeon).", "Together these used 4.5 vCPU-hours."]}}